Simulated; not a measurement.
{"formula": "TeO2", "space_group": "Pnma", "property": "lattice thermal conductivity", "of": {"temperature_K": 300}, "method": {"name": "harmonic phonons by finite displacements in r²SCAN+rVV10", "program": "Our DFT code for the forces and phonopy 4.13 for the interpolation, with our own scripts for the force constants and sums", "known_error": "In our tests of r²SCAN, 11 of 136 crystals with a measured structure had an imaginary mode, and in 7 crystals whose lowest mode was at 20i to 73i cm⁻¹, VASP's lay within 9 cm⁻¹ of it."}, "notes": ["Wavevectors q are in the reciprocal axes of the conventional cell.", "The values leave out spin–orbit coupling.", "The remaining notes are on the crystal's structure and ground state.", "The gap in r²SCAN+rVV10 is typically 20 to 30% too narrow, by our tests."], "structure": {"cell": {"a": 5.367, "b": 3.901, "c": 8.111}, "sites": [["Te", "4c", 0.2408, 0.25, 0.0697], ["O", "4c", 0.3827, 0.25, 0.5123], ["O", "4c", 0.4177, 0.25, 0.875]], "relaxed_in": "r²SCAN+rVV10", "starting_structure": "a calculated one from the Alexandria database"}, "values": {"conductivity_W_per_m_K": null}, "ground_state": {"method": "r²SCAN+rVV10", "program": "our DFT code", "energy_above_hull_meV_per_atom": 69, "magnetic_order": "none"}, "notes_on_the_results": {"notes": ["No conductivity was calculated, since the Boltzmann equation needs every phonon to be real.", "There are imaginary modes at 3 of the 8 wavevectors that were calculated. The lowest calculated mode is 41i cm⁻¹ at q = (1/2, 0, 0). It has 92% of its kinetic energy on Te, and moves the atoms mostly along b. Te moves furthest. So the crystal would distort at 0 K, unless zero-point motion prevents it. Heat can make such a structure stable, which harmonic phonons can't show.", "The remaining notes are on the crystal's structure and ground state.", "The crystal lies 69 meV per atom above another structure of this formula, a measured one (COD 1530871) in space group P4_32_12, whose strongest bonds, judged by their lengths, form a three-dimensional network."]}, "run_times": {"this_property": ["Our DFT code, r²SCAN+rVV10 single point, 13 runs (12 atoms, 96 k-points): 10 to 21 s each on 4 vCPUs, summing to 3.1 min.", "Our DFT code, r²SCAN+rVV10 single point, 38 runs (24 atoms, 48 k-points): 8 to 16 s each on 16 vCPUs (AMD EPYC), summing to 7.3 min.", "Our DFT code, r²SCAN DFPT permittivity and Born charges with their ground state (12 atoms, 48 k-points, further k-points of its own for the field's response): 13 s on 16 vCPUs (AMD EPYC).", "phonopy, phonon spectrum and thermal properties from given force constants (12 atoms): 3 s on 4 vCPUs (AMD EPYC).", "phonopy, phonon density of states from given force constants (12 atoms): 2 s on 4 vCPUs (AMD EPYC).", "Together these used 2.2 vCPU-hours."]}}